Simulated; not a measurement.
{"formula": "Sr4GeN4", "space_group": "P2_1/c", "property": "electric field gradients and quadrupole couplings", "method": {"name": "r²SCAN", "program": "dft", "known_error": "In our tests on 74 crystals, 83 quadrupole couplings of various elements lay typically 10% from the measured ones, and within 25% four times in five, though small ones can be far off."}, "notes": ["The gradients are for atoms at rest. Vzz is the tensor's principal value of largest size. A coupling is the size of eQVzz/h, for the isotope's tabulated quadrupole moment Q (Stone, IAEA, INDC(NDS)-0833, 2021). A site's number counts its element's sites in the structure's order.", "The remaining notes are on the crystal's structure and ground state.", "The gap in r²SCAN is typically 20 to 30% too narrow, by our tests."], "caution": "Some of these results are doubtful; see the notes after them.", "structure": {"cell": {"a": 9.773, "b": 6.408, "c": 11.683, "beta": 115.85}, "sites": [["Sr", "4e", 0.044, 0.081, 0.3753], ["Sr", "4e", 0.1548, 0.0792, 0.151], ["Sr", "4e", 0.3547, 0.6489, 0.2291], ["Sr", "4e", 0.4198, 0.2445, 0.4568], ["Ge", "4e", 0.2314, 0.6468, 0.4483], ["N", "4e", 0.0934, 0.7469, 0.511], ["N", "4e", 0.1644, 0.0708, 0.824], ["N", "4e", 0.2987, 0.6211, 0.884], ["N", "4e", 0.3979, 0.5299, 0.6047]], "relaxed_in": "r²SCAN", "starting_structure": "a calculated one from the Open Quantum Materials Database"}, "values": {"sites": {"Sr1": {"Vzz_1e21_V_per_m2": 6.19, "asymmetry": 0.86, "isotope": "87Sr", "quadrupole_coupling_size_MHz": 45.7, "highest_NQR_line_MHz": 7.13}, "Sr2": {"Vzz_1e21_V_per_m2": 11.4, "asymmetry": 0.55, "isotope": "87Sr", "quadrupole_coupling_size_MHz": 83.9, "highest_NQR_line_MHz": 13.6}, "Sr3": {"Vzz_1e21_V_per_m2": -8.76, "asymmetry": 0.96, "isotope": "87Sr", "quadrupole_coupling_size_MHz": 64.6, "highest_NQR_line_MHz": 9.92}, "Sr4": {"Vzz_1e21_V_per_m2": 12.2, "asymmetry": 0.16, "isotope": "87Sr", "quadrupole_coupling_size_MHz": 90.3, "highest_NQR_line_MHz": 15.0}, "Ge": {"Vzz_1e21_V_per_m2": 4.21, "asymmetry": 0.58, "isotope": "73Ge", "quadrupole_coupling_size_MHz": 20.0, "highest_NQR_line_MHz": 3.24}, "N1": {"Vzz_1e21_V_per_m2": 4.49, "asymmetry": 0.35, "Vzz_axis": "towards a neighbouring Ge", "isotope": "14N", "quadrupole_coupling_size_MHz": 2.22, "highest_NQR_line_MHz": 1.86}, "N2": {"Vzz_1e21_V_per_m2": 4.58, "asymmetry": 0.74, "Vzz_axis": "at 13° to its shortest bond (to Ge)", "isotope": "14N", "quadrupole_coupling_size_MHz": 2.26, "highest_NQR_line_MHz": 2.12}, "N3": {"Vzz_1e21_V_per_m2": 3.84, "asymmetry": 0.26, "Vzz_axis": "towards a neighbouring Ge", "isotope": "14N", "quadrupole_coupling_size_MHz": 1.9, "highest_NQR_line_MHz": 1.54}, "N4": {"Vzz_1e21_V_per_m2": 4.07, "asymmetry": 0.86, "Vzz_axis": "towards a neighbouring Ge", "isotope": "14N", "quadrupole_coupling_size_MHz": 2.01, "highest_NQR_line_MHz": 1.94}}}, "ground_state": {"method": "r²SCAN", "program": "dft", "energy_above_hull_meV_per_atom": 0, "magnetic_order": "none"}, "notes_on_the_results": {"notes": ["By Löwdin's projections, N1's p orbital along the axis of Vzz holds 1.29 electrons, and the two across it 1.49 each on average; N2's p orbital along the axis of Vzz holds 1.29 electrons, and the two across it 1.49 each on average; N4's p orbital along the axis of Vzz holds 1.30 electrons, and the two across it 1.47 each on average. These counts move charge from anions to cations, so they compare only between sites with like neighbours, and to about 0.03 electron. In our tests such counts followed large changes of a gradient, but not always those of about 10%.", "Where the asymmetry is near 1, Vzz's sign and axis say little.", "The remaining notes are on the crystal's structure and ground state.", "Learned potentials relaxed some other structures of this formula and put them higher, and DFT didn't calculate them, so one may still be lower."]}, "run_times": {"this_property": ["r²SCAN single point with electric field gradients (36 atoms, 72 k-points): 24 s on 16 vCPUs (AMD EPYC).", "r²SCAN single point (36 atoms, 72 k-points): 34 s on 16 vCPUs (AMD EPYC).", "Together these used 15 vCPU-minutes."]}}